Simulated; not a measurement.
{"formula": "MnPt3Al", "space_group": "C2/c", "property": "plasma frequency and Fermi velocity", "method": {"name": "r²SCAN", "program": "The DFT code and BoltzTraP2 26.3.1", "known_error": "In our tests on 28 metals, its plasma frequencies missed the measured ones by 13% in the median and were mostly too high, most of all in the magnets Fe and FeSn, at 1.7 and 2.6 times the measured."}, "notes": ["BoltzTraP2 interpolated the bands from 8102 irreducible k-points. The sums over the Fermi surface are at 300 K, without spin–orbit coupling. The plasma frequency is Drude's, unscreened. All electrons are taken to have one mean free path λ, which isn't calculated. Correlations that make electrons heavier are left out.", "These are the figures of the magnetic order that is given, and can change much with that order.", "The remaining notes are on the crystal's structure and ground state.", "r²SCAN can give a metal moments that are too large, or that the real one lacks, and can choose the wrong order."], "caution": "The crystal's structure or ground state is in some doubt; see the notes after the results.", "structure": {"cell": {"a": 4.491, "b": 14.935, "c": 4.495, "beta": 102.05}, "sites": [["Mn", "4e", 0, 0.1487, 0.25], ["Pt", "4e", 0, 0.5607, 0.25], ["Pt", "4e", 0, 0.7501, 0.25], ["Pt", "4e", 0, 0.9402, 0.25], ["Al", "4e", 0, 0.3538, 0.25]], "relaxed_in": "r²SCAN", "starting_structure": "a calculated one from the Alexandria database"}, "values": {"plasma_frequency_eV": 3.92, "rms_fermi_velocity_1e5_m_per_s": 5.16, "resistivity_times_mean_free_path_1e-16_ohm_m2": 17.3, "lowest_plasma_frequency_eV": 3.56, "highest_plasma_frequency_eV": 4.35, "resistivity_times_mean_free_path_along_best_axis_1e-16_ohm_m2": 14.1, "resistivity_times_mean_free_path_along_worst_axis_1e-16_ohm_m2": 21.6}, "ground_state": {"method": "r²SCAN", "program": "dft", "energy_above_hull_meV_per_atom": 71, "magnetic_order": "antiferromagnetic"}, "notes_on_the_results": {"notes": ["The plasma frequency is 4.35 eV along [10−1], 3.82 along b and 3.56 along [101], with a root mean square of 3.92. On their own k-mesh, these sums have 0.33 states per eV and atom at the Fermi level.", "The resistivity times λ is 14.1 × 10⁻¹⁶ Ω m² at 2° from [10−1], 17.7 along b and 21.6 at 2° from [101], with a harmonic mean of 17.3.", "The remaining notes are on the crystal's structure and ground state.", "A non-collinear magnetic order, of which none was calculated, is likely to be lower.", "In its magnetic order, a distortion strains the crystal by up to 0.3%, which is averaged out in the structure that is given."]}, "run_times": {"this_property": ["r²SCAN single point with band energies, 43 runs (20 atoms, 315 k-points, spin-polarised): from 71 s (bands at 337 k-points) to 6.0 min (bands at 320 k-points) on 16 vCPUs, summing to 2.0 h.", "BoltzTraP2, band interpolation and Boltzmann transport, 4 runs (20 atoms, 18 bands): from 4 s (122 irreducible k-points) to 44 s (2,841 irreducible k-points) on 4 vCPUs (AMD EPYC), summing to 66 s.", "BoltzTraP2, band interpolation and Boltzmann transport (20 atoms, 18 bands, 8,102 irreducible k-points): 2.0 min on 32 vCPUs (AMD EPYC).", "Together these used 34 vCPU-hours."]}}